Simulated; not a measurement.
{"formula": "MgC2O4", "space_group": "P2_1/c", "property": "relaxed structure and formation energy", "method": {"name": "r²SCAN", "program": "dft", "known_error": "On oxides and halides in our tests, it missed measured formation enthalpies by 0.07 eV per atom and volumes by 1% on average. Its competing phases and elements may have used any of our builds. Put on one zero, their energies agreed within 0.13 meV per atom in nine of ten, but about one magnetic run in fifty ended in another state."}, "notes": ["A learned potential took the relaxation's first steps, and DFT finished it. No distortion of lower symmetry was looked for, except any that an order of spins or orbitals brings, so the crystal may be unstable against one.", "The hull is built from a list of measured and predicted phases of these elements, in the same method. Most of those were relaxed by a learned potential and then loosely by DFT, which in a few left the potential's cell as it was.", "A label such as O1 counts that element's sites, in the structure's order.", "The formation energy is relative to hcp Mg, graphite and O₂ molecules.", "Our list of phases has no other structure of this formula, so none was compared.", "The relaxed crystal is itself among the listed phases, one from the Materials Project.", "The gap in r²SCAN is typically 20 to 30% too narrow, by our tests."], "structure": {"cell": {"a": 5.379, "b": 5.023, "c": 6.034, "beta": 119.96}, "sites": [["Mg", "2a", 0, 0, 0], ["C", "4e", 0.4555, 0.1217, 0.9104], ["O", "4e", 0.2009, 0.2058, 0.8196], ["O", "4e", 0.3573, 0.7178, 0.6304]], "relaxed_in": "r²SCAN", "before_relaxation": {"source": "a calculated one from the Alexandria database", "space_group": "P2_1/c", "cell": {"a": 5.428, "b": 5.172, "c": 6.154, "beta": 120.04}, "sites": [["Mg", "2a", 0, 0, 0], ["C", "4e", 0.4539, 0.1161, 0.9082], ["O", "4e", 0.1986, 0.1983, 0.8172], ["O", "4e", 0.361, 0.7074, 0.6367]]}}, "values": {"formation_energy_eV_per_atom": -1.776, "energy_above_hull_meV_per_atom": 95, "cohesive_energy_eV_per_atom": 5.82, "band_gap_eV": 4.01, "gap_is_direct": true, "least_direct_gap_eV": 4.01, "density_g_per_cm3": 2.64, "volume_Å3_per_atom": 10.09, "magnetic_order": "none", "dimensions_of_bonding": 3, "is_polar": false, "nearest_neighbours_Å": {"C–O": 1.25, "Mg–O": 2.0}, "neighbours": {"Mg": "6 O (2 at 2.00, 2 at 2.14 and 2 at 2.23 Å) [MgO₆ octahedron, uneven bonds, angles 80 to 100°]", "C": "2 O at 1.25 and 1.27 Å (126° apart) and 1 C at 1.54 Å", "O1": "1 C at 1.27 Å and 2 Mg at 2.14 and 2.23 Å", "O2": "1 C at 1.25 Å and 1 Mg at 2.00 Å"}, "shortest_distances_of_other_pairs_Å": {"Mg–Mg": 3.93}, "lowest_mixture_of_other_formulas": [{"formula": "MgCO3", "space_group": "R-3c", "share_of_atoms": 0.714, "formation_energy_eV_per_atom": -2.211, "structure_is_from": "the Materials Project"}, {"formula": "CO2", "space_group": "Pa-3", "share_of_atoms": 0.214, "formation_energy_eV_per_atom": -1.365, "structure_is_from": "the Materials Project"}, {"formula": "C", "share_of_atoms": 0.071}], "energy_above_that_mixture_meV_per_atom": 95}, "measured": ["Measured on MgC2O4 (phase not stated): formation enthalpy -1269 kJ/mol (298 K)."], "notes_on_the_results": {"notes": ["Through its 6 O, Mg shares corners with 4 Mg (Mg–O–Mg 127°). That count leaves out C.", "No moments survive from a start with parallel spins.", "The band gap is direct, at the zone-boundary point k = (0.5, 0, 0). Here k is in the reciprocal axes of the conventional cell."]}, "run_times": {"relaxation_and_ground_state": ["The learned potential PET-MAD, first guess at the structure, which DFT may not use (14 atoms): 13 s on 4 vCPUs (AMD EPYC).", "r²SCAN single point, 2 runs (14 atoms): 11 s (72 k-points, spin-polarised) and 14 s (294 k-points) on 4 vCPUs (AMD EPYC).", "r²SCAN relaxation (14 atoms, 72 k-points, 7 steps): 7 s on 16 vCPUs (AMD EPYC).", "r²SCAN single point with band energies (14 atoms, 72 k-points, bands at 133 k-points): 8 s on 16 vCPUs (AMD EPYC).", "r²SCAN single point with band energies, 2 runs (14 atoms, 72 k-points): 9 s (bands at 22 k-points) and 10 s (bands at 18 k-points) on 4 vCPUs (AMD EPYC).", "Together these used 7.8 vCPU-minutes."]}}